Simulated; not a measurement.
{"formula": "HfZrO4", "space_group": "P2_1", "property": "a dopant's or impurity's charge states, levels and formation energy", "of": {"defect": "Cd on Zr's site"}, "series": ["Guests on Zr's site in HfZrO4 (P2_1)", "Cd on Zr's site in different crystals"], "results": {"r²SCAN": {"method": {"name": "r²SCAN supercell at one k-point, searched from several starting structures in PBEsol, corrected for its size, and set against HSE06's band edges, with the energies of the states that are stable or nearly so from a larger supercell of 192 atoms", "program": "VASP 6.6.1 for the supercells and the alignment of the band edges, and our DFT code for the host's permittivities, gap in HSE06 and competing phases, with our own scripts for the search, the relaxations and the size correction", "known_error": "As it's run here, against 16 measured levels of s and p elements on a site (12 in Si or Ge), this method was 0.09 eV off on average, or 7% of the gap (34% at worst), where guessing mid-gap is 31% off. That passed our mark. It gave no value for 2 more. The tests of the method as it's run here weren't blind: the calculation, and our rules for which values count, were refined after results on those cases had been seen, though nothing was fitted to them. Formation energies were checked only for 8 interstitial 3d metals in Si, and were 0.43 eV (16%) from measured ones on average, and mostly too low.", "formation_energies": "They are VASP's, all lowered by 0.04 eV, which is our DFT code's difference from it on single points at a charge of −2, each with its own elements. That is because VASP's PAW files here are lighter."}, "values": {"host_band_gap_in_HSE06_eV": 5.71, "stable_charges": [0, -1, -2], "further_charges_may_be_stable": true, "transition_levels": [{"charges": "0/-1", "above_valence_band_eV": 1.03, "below_conduction_band_eV": 4.68}, {"charges": "-1/-2", "above_valence_band_eV": 1.11, "below_conduction_band_eV": 4.59}], "formation_energy_with_fermi_level_at_valence_band_top_eV": {"0": 3.47, "-1": 4.5, "-2": 5.61}, "formation_energy_with_fermi_level_in_mid_gap_eV": -0.1, "growth_for_these_energies": {"favours_the_defect": "most", "chemical_potentials_from_elements_at_0_K_eV": {"Cd": -1.42, "Zr": -9.04}, "in_equilibrium_with": ["the phases into which the crystal would decompose, in its place", "O₂ gas at 1000 K and 1 bar", "solid CdO from the Materials Project", "solid ZrO₂ from the Materials Project"]}, "unpaired_electrons": {"0": 0, "-1": 1, "-2": 0}}, "bader_charges": {"method": "Bader's partition of r²SCAN's density in our DFT code, on VASP's structures and spins, in units of e. They are usually much smaller than formal charges.", "by_the_cell's_charge": {"+1": {"guest": 1.4, "atom_that_it_replaces": 2.69, "nearest_neighbours": [{"element": "O", "count": 6, "mean_charge": -1.27, "in_the_perfect_crystal": -1.36}]}, "0": {"guest": 1.35, "atom_that_it_replaces": 2.69, "nearest_neighbours": [{"element": "O", "count": 6, "mean_charge": -1.33, "in_the_perfect_crystal": -1.36}]}, "−1": {"guest": 1.42, "atom_that_it_replaces": 2.69, "nearest_neighbours": [{"element": "O", "count": 7, "mean_charge": -1.28, "in_the_perfect_crystal": -1.36}]}, "−2": {"guest": 1.37, "atom_that_it_replaces": 2.69, "nearest_neighbours": [{"element": "O", "count": 7, "mean_charge": -1.33, "in_the_perfect_crystal": -1.36}]}}}, "second_code": {"method": "Our DFT code repeated the stable states in r²SCAN as single points on VASP's structures and spins, with its own PAW files and its own energies of the elements. It then searched each for a lower electronic state, with the spin free and the atoms held. The structures, the band edges, any change in a larger supercell and any hydrogen-like estimate are taken from the first calculation, so those aren't checked.", "levels_above_valence_band": {"(0/−1)": {"VASP_eV": 1.03, "dft_eV": 1.03, "difference_as_percent_of_the_gap": 0.0}, "(−1/−2)": {"VASP_eV": 1.11, "dft_eV": 1.14, "difference_as_percent_of_the_gap": 0.4}}, "formation_energy_from_the_elements_in_mid_gap": {"VASP_eV": 7.58, "dft_eV": 7.53, "difference_as_percent": -0.6}, "search_by_charge": {"+1": "It found no state more than 0.05 eV lower.", "0": "It found no state more than 0.05 eV lower.", "−1": "It found no state more than 0.05 eV lower.", "−2": "It found no state more than 0.05 eV lower."}}, "g0w0": {"method": "Our DFT code ran G₀W₀ from r²SCAN, without spin–orbit coupling, on the host's own cell, with a k-mesh of 3×3×3, and on the defect's closed shells, with the supercell's 96 sites and one k-point. A closed shell's quasiparticle gives the level with the atoms held, and our own code corrects that for the cell's size, taking its charge as a point. VASP's energy of the relaxation that follows is added where an electron leaves, and subtracted where one arrives. A level that takes several electrons at once is the mean of its steps. These levels weren't converged in the cell's size or checked against measurements, and a d or f level can depend strongly on the functional from which G₀W₀ starts.", "host's_gap_eV": 6.01, "levels": {"(0/−1)": {"r²SCAN's_level_as_percent_of_HSE06's_gap": 18, "G₀W₀'s_level_above_its_valence_band_eV": 1.41, "as_percent_of_its_gap": 23, "steps": [{"from_charge": 0, "to_charge": -1, "G₀W₀'s_level_with_the_atoms_held_eV": 4.95, "r²SCAN's_relaxation_energy_eV": 3.5, "change_in_a_larger_supercell_eV": -0.03}]}, "(−1/−2)": {"r²SCAN's_level_as_percent_of_HSE06's_gap": 20, "G₀W₀'s_level_above_its_valence_band_eV": 0.74, "as_percent_of_its_gap": 12, "steps": [{"from_charge": -2, "to_charge": -1, "G₀W₀'s_level_with_the_atoms_held_eV": 0.34, "r²SCAN's_relaxation_energy_eV": 0.41, "change_in_a_larger_supercell_eV": -0.01}]}}}}, "HSE06": {"method": {"name": "HSE06 supercell at one k-point, with the atoms relaxed from where r²SCAN left them after a search in PBEsol, and corrected for its size, with r²SCAN's changes of energy in a larger supercell of 192 atoms", "program": "Our DFT code, after the semilocal runs in VASP 6.6.1, with our own scripts for the search, the relaxations and the size correction", "known_error": "As it's run here, against 18 measured levels of s and p elements on a site (13 in Si or Ge), this method was 0.08 eV off on average, or 9% of the gap (36% at worst), and mostly too high, where guessing mid-gap is 32% off. That passed our mark. The tests of the method as it's run here weren't blind: the calculation, and our rules for which values count, were refined after results on those cases had been seen, though nothing was fitted to them."}, "values": {"host_band_gap_eV": 5.74, "stable_charges": null, "transition_levels": [{"charges": "+2/+1", "above_valence_band_eV": null, "below_conduction_band_eV": null}, {"charges": "+1/0", "above_valence_band_eV": null, "below_conduction_band_eV": null}, {"charges": "0/-2", "above_valence_band_eV": 1.2, "below_conduction_band_eV": 4.54}]}}, "DD-RSH-CAM": {"method": {"name": "DD-RSH-CAM supercell at one k-point, with the atoms relaxed from where r²SCAN left them after a search in PBEsol, and corrected for its size, with r²SCAN's changes of energy in a larger supercell of 192 atoms", "program": "Our DFT code, after the semilocal runs in VASP 6.6.1, with our own scripts for the search, the relaxations and the size correction", "known_error": "As it's run here, against 16 measured levels of s and p elements on a site (13 in Si or Ge), this method was 0.10 eV off on average, or 10% of the gap (42% at worst), and mostly too high, where guessing mid-gap is 31% off. That passed our mark. It gave no value for 2 more. The tests of the method as it's run here weren't blind: the calculation, and our rules for which values count, were refined after results on those cases had been seen, though nothing was fitted to them."}, "values": {"host_band_gap_eV": 6.72, "stable_charges": null, "transition_levels": [{"charges": "+2/+1", "above_valence_band_eV": null, "below_conduction_band_eV": null}, {"charges": "+1/0", "above_valence_band_eV": null, "below_conduction_band_eV": null}, {"charges": "0/-2", "above_valence_band_eV": 1.88, "below_conduction_band_eV": 4.84}]}}}, "agreement": "This defect has no settled list of stable charges in HSE06 or DD-RSH-CAM, so the functionals aren't compared on those, or on whether it has donor or acceptor levels. The one level that can be compared is (0/−2): HSE06 and DD-RSH-CAM put it 21% and 28% of the way up their gaps, and differ by 7% of the gap. Levels that aren't settled in HSE06 and DD-RSH-CAM are left out of this comparison, and may differ more. These results aren't independent: the hybrids start from r²SCAN's structures and spins, or from each other's, and try no other charge, and r²SCAN takes HSE06's band edges.", "formation_energy_from_the_elements_in_mid_gap": {"about": "The guest comes from its element at 0 K, and any atom that it replaces returns to its own, so no compound limits their chemical potentials. The Fermi level is in the middle of HSE06's gap, and each method has its own lowest charge there. The elements have r²SCAN's structures and magnetic orders in each method, but for weak moments and moves worth under 0.05 eV, and any change that r²SCAN found in a larger supercell is added in each. Unless it's noted otherwise, the r²SCAN and rev-vdW-DF2 values are VASP's, shifted by our DFT code's difference from it on single points in r²SCAN. The HSE06 value comes from the same code and supercells as its levels, with no dispersion forces. The rev-vdW-DF2 value comes from single points in VASP on r²SCAN's structures and spins, at each charge within 0.5 eV of the lowest in r²SCAN. HSE06's and rev-vdW-DF2's formation energies haven't been checked against measurements. HSE06's value rests on elemental Zr, and a hybrid is poorly suited to a metal with partly filled d bands.", "r²SCAN": {"program": "VASP, shifted towards our DFT code", "charge": -2, "energy_eV": 7.53}, "HSE06": {"program": "our DFT code", "charge": -2, "energy_eV": 7.74, "by_charge_with_fermi_level_at_valence_band_top_eV": {"0": 11.09, "−2": 13.48}}, "rev-vdW-DF2": {"program": "VASP, shifted towards our DFT code", "charge": -2, "energy_eV": 7.3}, "agreement": {"on_the_sign": "they agree", "spread_eV": 0.44, "spread_as_percent_of_the_mean_size": 6}}, "explaining_quantities": {"about": "These are for the first supercell, and the charges that came out stable, except those whose energy is only an estimate. Each functional relaxes from the last one's structure, and stops once it's predicted to gain under 8 meV more (16 in r²SCAN, after its first step), so distances may be a few hundredths of an Å off its own minimum, or still the last one's. One k-point can split bonds that should be equal, by as much as 6% for a soft centre in a narrow gap, and so a splitting of that size doesn't show a real distortion. A guest's move off its site may be false too. Orbitals are Kohn–Sham ones at the supercell's one k-point, which misses the band edges, and count from that functional's own valence-band top with no correction for the cell's charge, so they aren't transition levels. The nearest atoms needn't all be bonded.", "host_band_edges_on_r²SCAN's_structure_with_the_mean_potentials_aligned": {"r²SCAN": {"valence_band_top_eV": 0.0, "conduction_band_bottom_eV": 4.57}, "HSE06": {"valence_band_top_eV": -0.73, "conduction_band_bottom_eV": 4.98}}, "host_static_permittivity_in_r²SCAN_principal_values": [20.5, 24.6, 25.8], "r²SCAN": {"moments_and_shares": "within VASP's atomic spheres", "nearest_atoms_of_the_replaced_atom_Å": {"O": [2.04, 2.14, 2.14, 2.15, 2.17, 2.27, 2.27]}, "by_charge": {"+1": {"is_settled": false, "nearest_atoms_Å": {"O": [2.12, 2.2, 2.22, 2.27, 2.36, 2.39, 3.1]}, "guest_off_its_site_Å": 0.03, "largest_move_of_a_host_atom_Å": 1.13, "the_cell's_moment_μB": 1, "moment_on_the_guest_μB": 0.06, "highest_filled_orbital": {"eV": -0.04, "percent_on_the_guest": 0}, "lowest_empty_orbital": {"eV": 0.32, "percent_on_the_guest": 10}}, "0": {"no_atom_moved_in_this_functional": true, "nearest_atoms_Å": {"O": [2.14, 2.21, 2.27, 2.34, 2.37, 2.37, 3.1]}, "guest_off_its_site_Å": 0.07, "largest_move_of_a_host_atom_Å": 1.13, "the_cell's_moment_μB": 0, "highest_filled_orbital": {"eV": 0.17, "percent_on_the_guest": 10}, "lowest_empty_orbital": {"eV": 3.16, "percent_on_the_guest": 1}}, "-1": {"no_atom_moved_in_this_functional": true, "nearest_atoms_Å": {"O": [2.13, 2.23, 2.27, 2.31, 2.33, 2.4, 2.51]}, "guest_off_its_site_Å": 0.11, "largest_move_of_a_host_atom_Å": 0.31, "the_cell's_moment_μB": 1, "moment_on_the_guest_μB": 0.07, "highest_filled_orbital": {"eV": 0.06, "percent_on_the_guest": 5}, "lowest_empty_orbital": {"eV": 0.26, "percent_on_the_guest": 11}}, "-2": {"no_atom_moved_in_this_functional": true, "nearest_atoms_Å": {"O": [2.15, 2.24, 2.31, 2.34, 2.38, 2.4, 2.48]}, "guest_off_its_site_Å": 0.08, "largest_move_of_a_host_atom_Å": 0.28, "the_cell's_moment_μB": 0, "highest_filled_orbital": {"eV": 0.15, "percent_on_the_guest": 10}, "lowest_empty_orbital": {"eV": 4.64, "percent_on_the_guest": 0}}}}, "HSE06": {"moments_and_shares": "Hirshfeld's and Voronoi's, in our DFT code", "nearest_atoms_of_the_replaced_atom_Å": {"O": [2.04, 2.13, 2.14, 2.15, 2.16, 2.25, 2.26]}, "by_charge": {"+2": {"is_settled": false, "nearest_atoms_Å": {"O": [2.15, 2.17, 2.18, 2.21, 2.26, 2.32, 2.66]}, "guest_off_its_site_Å": 0.34, "largest_move_of_a_host_atom_Å": 1.59, "the_cell's_moment_μB": 2, "moment_on_the_guest_μB": 0.04, "highest_filled_orbital": {"eV": -0.04, "percent_on_the_guest": 5}, "lowest_empty_orbital": {"eV": 2.06, "percent_on_the_guest": 4}}, "+1": {"is_settled": false, "nearest_atoms_Å": {"O": [2.11, 2.18, 2.3, 2.32, 2.33, 2.34, 3.1]}, "guest_off_its_site_Å": 0.11, "largest_move_of_a_host_atom_Å": 1.16, "the_cell's_moment_μB": 1, "moment_on_the_guest_μB": 0.02, "highest_filled_orbital": {"eV": -0.04, "percent_on_the_guest": 3}, "lowest_empty_orbital": {"eV": 1.73, "percent_on_the_guest": 3}}, "0": {"is_settled": false, "nearest_atoms_Å": {"O": [2.14, 2.21, 2.25, 2.34, 2.35, 2.35, 3.09]}, "guest_off_its_site_Å": 0.09, "largest_move_of_a_host_atom_Å": 1.15, "the_cell's_moment_μB": 0, "highest_filled_orbital": {"eV": 0.13, "percent_on_the_guest": 7}, "lowest_empty_orbital": {"eV": 5.19, "percent_on_the_guest": 4}}, "-2": {"is_settled": false, "nearest_atoms_Å": {"O": [2.15, 2.23, 2.3, 2.33, 2.37, 2.39, 2.47]}, "guest_off_its_site_Å": 0.08, "largest_move_of_a_host_atom_Å": 0.27, "the_cell's_moment_μB": 0, "highest_filled_orbital": {"eV": 0.11, "percent_on_the_guest": 7}, "lowest_empty_orbital": {"eV": 5.82, "percent_on_the_guest": 0}}}}, "DD-RSH-CAM": {"moments_and_shares": "Hirshfeld's and Voronoi's, in our DFT code", "nearest_atoms_of_the_replaced_atom_Å": {"O": [2.03, 2.12, 2.12, 2.13, 2.16, 2.25, 2.29]}, "by_charge": {"+2": {"is_settled": false, "nearest_atoms_Å": {"O": [2.15, 2.15, 2.18, 2.21, 2.27, 2.35, 2.66]}, "guest_off_its_site_Å": 0.37, "largest_move_of_a_host_atom_Å": 1.59, "the_cell's_moment_μB": 2, "moment_on_the_guest_μB": 0.03, "highest_filled_orbital": {"eV": -0.05, "percent_on_the_guest": 2}, "lowest_empty_orbital": {"eV": 3.5, "percent_on_the_guest": 3}}, "+1": {"is_settled": false, "nearest_atoms_Å": {"O": [2.12, 2.17, 2.31, 2.31, 2.32, 2.36, 3.06]}, "guest_off_its_site_Å": 0.17, "largest_move_of_a_host_atom_Å": 1.17, "the_cell's_moment_μB": 1, "moment_on_the_guest_μB": 0.0, "highest_filled_orbital": {"eV": -0.05, "percent_on_the_guest": 1}, "lowest_empty_orbital": {"eV": 3.41, "percent_on_the_guest": 1}}, "0": {"is_settled": false, "nearest_atoms_Å": {"O": [2.14, 2.21, 2.26, 2.32, 2.35, 2.36, 3.07]}, "guest_off_its_site_Å": 0.11, "largest_move_of_a_host_atom_Å": 1.16, "the_cell's_moment_μB": 0, "highest_filled_orbital": {"eV": 0.08, "percent_on_the_guest": 5}, "lowest_empty_orbital": {"eV": 6.28, "percent_on_the_guest": 5}}, "-2": {"is_settled": false, "nearest_atoms_Å": {"O": [2.15, 2.23, 2.31, 2.31, 2.36, 2.39, 2.5]}, "guest_off_its_site_Å": 0.07, "largest_move_of_a_host_atom_Å": 0.26, "the_cell's_moment_μB": 0, "highest_filled_orbital": {"eV": 0.09, "percent_on_the_guest": 5}, "lowest_empty_orbital": {"eV": 6.82, "percent_on_the_guest": 0}}}}}, "structure": {"host": {"relaxed_in": "r²SCAN", "relaxed_by": "our DFT code", "cell": {"a": 5.051, "b": 5.078, "c": 5.266, "beta": 90.03}, "sites": [["Hf", "2a", 0.2324, 0, 0.032], ["Zr", "2a", 0.234, 0.501, 0.4687], ["O", "2a", 0.0368, 0.2497, 0.7328], ["O", "2a", 0.0386, 0.7501, 0.7708], ["O", "2a", 0.428, 0.1385, 0.3663], ["O", "2a", 0.4337, 0.6431, 0.1328]], "starting_structure": "an ordered model of a disordered alloy, made by putting other elements into a structure from the Materials Project or the Crystallography Open Database and relaxing it with the learned potential PET-OMat"}, "defect_in_r²SCAN": {"supercell_vectors_Å": [[-0.005, 0.0, 10.532], [10.099, 0.0, 5.265], [-0.002, 10.155, 5.266]], "the_16_nearest_atoms_from_the_guest_by_charge_Å": {"+1, not settled": [["O", 1.8, 0.71, 0.86], ["O", -1.05, -1.32, 1.41], ["O", 1.0, 0.73, -1.85], ["O", -1.33, -1.29, -1.31], ["O", -1.53, 1.33, -1.22], ["O", -1.1, 1.33, 1.66], ["O", 1.61, -1.84, 1.9], ["O", 1.0, -2.96, -0.8], ["Hf", -0.08, 2.52, -2.31], ["O", 0.96, 3.24, -0.57], ["Zr", -2.34, 2.5, 0.31], ["Zr", -2.37, -2.54, 0.3], ["Hf", -2.39, -0.01, 2.59], ["Hf", -0.19, -2.49, -2.51], ["O", -3.38, 0.68, 0.84], ["Hf", -2.38, 0.02, -2.66]], "0": [["O", 1.81, 0.72, 0.88], ["O", -1.05, -1.36, 1.39], ["O", 1.04, 0.74, -1.88], ["O", -1.35, -1.34, -1.36], ["O", -1.53, 1.31, -1.25], ["O", -1.11, 1.3, 1.64], ["O", 1.62, -1.87, 1.87], ["O", 1.01, -2.99, -0.84], ["Hf", -0.03, 2.46, -2.33], ["Zr", -2.33, 2.47, 0.28], ["O", 0.98, 3.24, -0.61], ["Hf", -2.38, -0.05, 2.56], ["Zr", -2.35, -2.57, 0.27], ["O", -3.38, 0.64, 0.81], ["Hf", -2.36, -0.01, -2.69], ["Hf", -0.19, -2.52, -2.54]], "-1": [["O", 1.77, 0.78, 0.9], ["O", -1.11, -1.22, 1.5], ["O", 1.0, 0.89, -1.84], ["O", -1.49, -1.23, -1.26], ["O", 0.91, -2.08, -0.54], ["O", -1.55, 1.42, -1.17], ["O", -1.16, 1.42, 1.71], ["O", 1.61, -1.75, 2.13], ["Hf", -0.07, -2.49, -2.28], ["Zr", -2.42, -2.44, 0.36], ["Hf", -0.11, 2.63, -2.27], ["O", 0.9, 3.34, -0.53], ["Zr", -2.4, 2.59, 0.35], ["Hf", -2.41, 0.1, -2.61], ["Hf", -2.43, 0.08, 2.66], ["O", -3.42, 0.76, 0.89]], "-2": [["O", 1.78, 0.79, 0.92], ["O", -1.11, -1.26, 1.48], ["O", 1.04, 0.9, -1.86], ["O", 0.92, -2.08, -0.57], ["O", -1.53, 1.38, -1.19], ["O", -1.52, -1.31, -1.32], ["O", -1.16, 1.39, 1.69], ["O", 1.62, -1.77, 2.1], ["Hf", -0.08, -2.51, -2.3], ["Hf", -0.07, 2.58, -2.29], ["Zr", -2.4, -2.47, 0.32], ["O", 0.93, 3.34, -0.56], ["Zr", -2.39, 2.56, 0.31], ["Hf", -2.38, 0.06, -2.63], ["Hf", -2.41, 0.04, 2.63], ["O", -3.42, 0.73, 0.86]]}}}, "notes": {"on all the methods": ["Charges from +2 to −4 were calculated, in a supercell of 96 atoms whose images lie 10.5 Å apart. There, at one mean-value k-point, away from Γ, VASP relaxed 127 defect structures with PBEsol, and then, with r²SCAN, the best at each charge that the defect held. A relaxation stops, often at its first step in the second functional, once it is predicted to gain under 4 meV more in the first or 8 meV in the second (16 after its first step), and that gain is counted. One that runs out of steps may have up to 50 meV left. The size correction (after Kumagai and Oba) uses a static permittivity of 20 to 26 by axis. Of the structures in PBEsol, 44 began from random distortions, at charges of +2, +1, 0, −1 and −2, and 22 of these came to no usable end. Where PBEsol left other forms near the best there, the lowest few were relaxed in r²SCAN too. Last, nine in PBEsol began from the best structure of a nearby charge. That stage, with its finds carried to nearby charges, lowered the first supercell's own state by 0.94 eV at +1 and 0.34 eV at 0.", "This Cd has no valence electron left to give once the defect's charge is −2, so at 0 the further holes are on the host's atoms.", "Only the nearest neighbours are listed, so longer bonds may be left out.", "Every value leaves out spin–orbit coupling, which in r²SCAN narrows the host's gap by 0.03 eV (1%).", "The host was relaxed with its symmetry kept. On a coarser k-mesh that both codes took, VASP's gap with the supercell's PAW files differs from our DFT code's in HSE06 by −0.027 eV (−0.5%), and in DD-RSH-CAM by −0.045 eV (−0.7%). The conduction-band bottom is set by our DFT code's gap, so depths below it from VASP's cells would change by as much against VASP's own.", "DD-RSH-CAM's share of exact exchange comes from the electronic permittivity in r²SCAN, and wasn't made self-consistent. Fitted to the screening in the random-phase approximation on r²SCAN's bands, its inverse range is 1.51 Å⁻¹.", "The search can still miss a lower structure. In 91 settled defects of a random sample, twelve further random starting structures at each charge that they held lowered the least energy at some Fermi level by over 0.1 eV in 11, in r²SCAN's first supercell. The median of those falls was 0.4 eV (17% of the gap), and the largest 1.9 eV. Counting unstable charges too, 27 of 424 states fell by over 0.1 eV. This record's values include no such further random structures.", "At a charge of 0, the stage with random starts replaced the search's earlier state, for a gain of under 0.5 eV. That earlier state didn't go on to any larger supercell or hybrid, where it could be the lower. ", "To scale any error here, 0.1 eV is 1.8% of this crystal's gap in HSE06. The tests and other runs of ours that the methods' notes cite mostly used earlier builds of the programs."], "on r²SCAN": ["Aligned by the mean electrostatic potential, HSE06's valence-band top lies 0.73 eV below r²SCAN's, and its conduction-band bottom 0.41 eV above r²SCAN's, whose gap is 4.57 eV with the supercell's settings. Unless it is said below, a deep level stays put while those edges move, so its depth changes by that edge's shift.", "With r²SCAN, VASP also relaxed the states that are stable or nearly so in a larger supercell, of 192 atoms whose images lie 14.3 Å apart, and corrected them likewise. That changed their energies by +0.01 eV at +2, +0.03 eV at +1, +0.01 eV at 0, −0.02 eV at −1, −0.01 eV at −1 with the hole trapped and −0.03 eV at −2. The results include those changes, while the structures and the relaxation that follows a capture are the first cell's. Any other charge takes the change of the nearest one that was repeated without a trapped carrier. Counting from the valence-band top, the first cell alone gave (+1/0) at 0.89 eV; (0/−1) at 1.05 eV; (−1/−2) at 1.13 eV. Not all of that is settled.", "At a charge of −2, it has 7 O at 2.15 to 2.48 Å, where Zr had 7 O at 2.04 to 2.26 Å. At a charge of −1, with one unpaired electron and 57% of the atoms' spin on four O, it has 7 O at 2.13 to 2.51 Å, where Zr had 7 O at 2.04 to 2.26 Å. At a charge of 0, it has 6 O at 2.14 to 2.37 Å, where Zr had 7 O at 2.04 to 2.26 Å (of which 1 O is now 3.27 Å away), and one O atom has moved 1.1 Å away from the defect's site, and two O have formed a bond of 1.51 Å. At a charge of +1, with one unpaired electron and 47% of the atoms' spin on two O, it has 6 O at 2.12 to 2.39 Å, where Zr had 7 O at 2.04 to 2.26 Å (of which 1 O is now 3.23 Å away), and one O atom has moved 1.1 Å away from the defect's site, and two O have formed a bond of 1.50 Å.", "These energies put the crystal 19 meV per atom above its competing phases of other formulas, which is within the functional's error, so it is taken as level with them, which narrows the chemical potentials' range or fixes them.", "The following capture's numbers are only for information, and aren't settled, since its level may in truth be shallow. At a charge of −1 the defect can capture an electron from the conduction-band bottom, which frees 4.59 eV. The atoms then move, by 1.4 amu^½ Å in mass-weighted distance, and give 0.51 eV to phonons, so the emission peaks at 4.08 eV. Of that relaxation, 0.29 eV is the correction for the cell's size, mostly for the ions' polarisation beyond it. The motion and its forces are only those within the cell. By the forces that set off that motion, the phonons' mean energy is 55 meV, and so the Huang–Rhys factor is 9.2. That makes the band 0.40 eV wide at half its height in the cold, and 0.45 eV at 300 K. The two states' parabolas cross 8.2 eV up, which is the classical barrier to capture without light. Any error in HSE06's gap passes into these energies.", "At a charge of +1, but for the move of the valence-band top to HSE06's, holes are bound hardly more deeply than in the perfect crystal, if at all, and may lie on the host. So that charge isn't counted. Whether a charge more positive than 0 is stable isn't known, since that turns on an energy that this method can't give.", "These numbers aren't settled, and are only for information. With the Fermi level at the valence-band top, the formation energy came out at 2.73 eV at a charge of +2 and 2.59 eV at +1. Counted from the valence-band top, the runs put the level (+1/0) at 0.87 eV.", "O₂ is taken as no richer than at 1000 K and 1 bar, and all else is at 0 K. With the Fermi level less than 2.90 eV below the conduction-band bottom its energy is below zero, so it would form until it had pushed the Fermi level back.", "The depth of the level (−1/−2) is nearly all the valence-band top's move to HSE06's and the size correction, so it may in truth be shallow. The charge −1 is stable by only 0.04 eV, which is within this method's error, so it may not be stable at all. HSE06 often makes so wide a gap too narrow, by a few tenths of an eV or, in the widest, by over 2 eV, so levels may lie further from one edge or both than is given, and one just inside the true gap may be missed. The edges' error also passes into the formation energies of charged states, and of those with a shallow or localised carrier.", "The chemical potentials rest on energies at 0 K in r²SCAN, by our DFT code, of the elements, the host and any competing phases, each relaxed within its symmetry and searched for lower magnetic states in small cells. Those phases were picked from lists of known and predicted crystals by earlier calculations and learned potentials' estimates, so one may have been missed. Unmeasured cells that seem to be only the host with a little of the guest weren't counted.", "Between the charges +1 and 0 this Cd's Bader charge changes by only 0.05 e, so the carriers that make that difference probably lie mostly on the host's atoms.", "Between the charges 0 and −1 this Cd's Bader charge changes by only 0.07 e, so the carriers that make that difference probably lie mostly on the host's atoms.", "Between the charges −1 and −2 this Cd's Bader charge changes by only 0.05 e, so the carriers that make that difference probably lie mostly on the host's atoms."], "on HSE06": ["Our DFT code then relaxed the perfect cell and six of the defect's structures in HSE06, on the same lattice. The perfect cell's atoms moved by up to 0.02 Å, which gained 0.13 eV, and the defect's structures were given the same moves beforehand. The valence-band top and the gap of 5.74 eV are HSE06's by our DFT code for the crystal's own cell, whose atoms were relaxed likewise, but on a k-mesh and with its symmetry kept. That widened the gap by 0.03 eV.", "The study in r²SCAN has these doubts. At a charge of +1, but for the move of the valence-band top to HSE06's, holes are bound hardly more deeply than in the perfect crystal, if at all, and may lie on the host. So that charge isn't counted. Whether a charge more positive than 0 is stable isn't known, since that turns on an energy that this method can't give. The hybrid started only from its structures, so a level beside a charge of +1 isn't settled here either.", "At each structure's end our DFT code searched for a lower electronic state, with the net spin free. The atoms were held in that search, so it can miss a state that is lower only once they have moved. For the states that count it found none more than 0.03 eV lower.", "With r²SCAN, VASP also relaxed the states that are stable or nearly so in a larger supercell, of 192 atoms whose images lie 14.3 Å apart, and corrected them likewise. That changed their energies by +0.01 eV at +2, +0.03 eV at +1, +0.01 eV at 0, −0.02 eV at −1 and −0.03 eV at −2. HSE06 wasn't run in that cell, and its energies at those charges are given the same changes. Any other charge takes the change of the nearest one that was repeated without a trapped carrier. Where its own hole is spread and not trapped, that state takes the change of the one without it.", "As the Fermi level rises through the gap, the defect's charge seems to go from +2 to +1, then 0, then −2. (+2/+1) isn't settled, and came out 0.08 eV above the valence-band top and 5.65 eV below the conduction-band bottom. (+1/0) isn't settled, and came out 0.68 eV above the valence-band top and 5.06 eV below the conduction-band bottom. (0/−2) lies 1.20 eV above the valence-band top and 4.54 eV below the conduction-band bottom. It takes more than one electron at once (negative U), and there the charge −1 lies 0.27 eV higher.", "Counting from the valence-band top, the study from r²SCAN's energies, in HSE06's gap of 5.71 eV on r²SCAN's structure, has (+1/0) at 0.87 eV; (0/−1) at 1.03 eV; (−1/−2) at 1.12 eV. Not all of that study's levels are settled.", "At a charge of −2, it has 7 O at 2.15 to 2.47 Å, where Zr had 7 O at 2.03 to 2.26 Å. At a charge of 0, it has 6 O at 2.14 to 2.35 Å, where Zr had 7 O at 2.03 to 2.26 Å (of which 1 O is now 3.29 Å away), and one O atom has moved 1.1 Å away from the defect's site, and two O have formed a bond of 1.45 Å. At a charge of +1, with one unpaired electron and 69% of the atoms' spin on one O, it has 6 O at 2.11 to 2.34 Å, where Zr had 7 O at 2.03 to 2.26 Å (of which 1 O is now 3.32 Å away), and one O atom has moved 1.2 Å away from the defect's site, and two O have formed a bond of 1.45 Å. At a charge of +2, with two unpaired electrons and 87% of the atoms' spin on four O, it has 6 O at 2.15 to 2.32 Å, where Zr had 7 O at 2.03 to 2.26 Å (of which 1 O is now 2.66 Å away), and lies 0.3 Å off the site, and one O atom has moved 1.6 Å off its site, and two O have formed a bond of 1.32 Å.", "The defect's own relaxation in HSE06 gained 0.24 eV at +2, 0.19 eV at +1, 0.08 eV at 0, 0.23 eV at −1 and 0.01 eV at −2.", "The following capture's numbers are only for information, and aren't settled, since one of its two states isn't counted as stable. At a charge of 0 the defect can capture an electron from the conduction-band bottom, which frees 4.27 eV. The atoms then move, by 7.7 amu^½ Å in mass-weighted distance, and give 3.86 eV to phonons, so the emission peaks at 0.41 eV. Of that relaxation, 0.23 eV is the correction for the cell's size, mostly for the ions' polarisation beyond it. The motion and its forces are only those within the cell. By the forces that set off that motion, the phonons' mean energy is 62 meV, and so the Huang–Rhys factor is 62. That makes the band 1.16 eV wide at half its height in the cold, and 1.26 eV at 300 K. The two states' parabolas cross 0.01 eV up, which is the classical barrier to capture without light. Any error in HSE06's gap passes into these energies. This capture is at the level (0/−1), 1.47 eV above the valence-band top and 4.27 eV below the conduction-band bottom. That isn't among the levels above, since the state at a charge of −1 misses being stable by 0.27 eV where it comes nearest. In that state, with one unpaired electron and 65% of the atoms' spin on one O, it has 7 O at 2.13 to 2.44 Å, where Zr had 7 O at 2.03 to 2.26 Å.", "That near the valence-band top, and at so high a charge, (+2/+1) may not lie in the gap at all, given the error of the correction for the cell's size.", "HSE06 often makes so wide a gap too narrow, by a few tenths of an eV or, in the widest, by over 2 eV, so levels may lie further from one edge or both than is given, and one just inside the true gap may be missed.", "The search can miss holes that are trapped on separate anions, and the hybrid was given a further start for them only where its notes say so, on one choice of atoms. So a state with several holes may lie lower than any here, by some tenths of an eV or more, which would move or add levels on the valence band's side."], "on DD-RSH-CAM": ["Our DFT code then relaxed the perfect cell and six of the defect's structures in DD-RSH-CAM, on the same lattice. The perfect cell's atoms moved by up to 0.06 Å, which gained 0.25 eV, and the defect's structures were given the same moves beforehand. The valence-band top and the gap of 6.72 eV are DD-RSH-CAM's by our DFT code for the crystal's own cell, whose atoms were relaxed likewise, but on a k-mesh and with its symmetry kept. That widened the gap by 0.06 eV. DD-RSH-CAM's share of exact exchange falls from 100% at short range to 20% at long range, which is the inverse of the crystal's electronic permittivity, and is half way between at 0.3 Å. Where a band edge is made of d levels whose shell isn't full, DD-RSH-CAM's gap can be far too wide: by 1 to 3 eV in the monoxides from MnO to NiO (Liu et al., 2020, J. Phys.: Condens. Matter 32, 015502). In our tests it is 0.7 eV too wide in TiO₂, whose shell is empty, and in LiCoO₂, whose cobalt has no moment, it is 6.5 eV where HSE06 gives 4.2.", "The study in r²SCAN has these doubts. At a charge of +1, but for the move of the valence-band top to HSE06's, holes are bound hardly more deeply than in the perfect crystal, if at all, and may lie on the host. So that charge isn't counted. Whether a charge more positive than 0 is stable isn't known, since that turns on an energy that this method can't give. The hybrid started only from its structures, so a level beside a charge of +1 isn't settled here either.", "At each structure's end our DFT code searched for a lower electronic state, with the net spin free. The atoms were held in that search, so it can miss a state that is lower only once they have moved. For the states that count it found none more than 0.03 eV lower.", "With r²SCAN, VASP also relaxed the states that are stable or nearly so in a larger supercell, of 192 atoms whose images lie 14.3 Å apart, and corrected them likewise. That changed their energies by +0.01 eV at +2, +0.03 eV at +1, +0.01 eV at 0, −0.02 eV at −1 and −0.03 eV at −2. DD-RSH-CAM wasn't run in that cell, and its energies at those charges are given the same changes. Any other charge takes the change of the nearest one that was repeated without a trapped carrier. Where its own hole is spread and not trapped, that state takes the change of the one without it.", "As the Fermi level rises through the gap, the defect's charge seems to go from +2 to +1, then 0, then −2. (+2/+1) isn't settled, and came out 0.76 eV above the valence-band top and 5.96 eV below the conduction-band bottom. (+1/0) isn't settled, and came out 1.48 eV above the valence-band top and 5.24 eV below the conduction-band bottom. (0/−2) lies 1.88 eV above the valence-band top and 4.84 eV below the conduction-band bottom. It takes more than one electron at once (negative U), and there the charge −1 lies 0.18 eV higher.", "Counting from the valence-band top, the study from r²SCAN's energies, in HSE06's gap of 5.7 eV, has (+1/0) at 0.87 eV; (0/−1) at 1.03 eV; (−1/−2) at 1.12 eV. That puts (+1/0) 4.83 eV, (0/−1) 4.68 eV and (−1/−2) 4.59 eV below HSE06's conduction-band bottom. Not all of that study's levels are settled.", "At a charge of −2, it has 7 O at 2.15 to 2.50 Å, where Zr had 7 O at 2.03 to 2.29 Å. At a charge of 0, it has 6 O at 2.14 to 2.36 Å, where Zr had 7 O at 2.03 to 2.29 Å (of which 1 O is now 3.30 Å away), and one O atom has moved 1.2 Å away from the defect's site, and two O have formed a bond of 1.44 Å. At a charge of +1, with one unpaired electron and 83% of the atoms' spin on one O, it has 6 O at 2.12 to 2.36 Å, where Zr had 7 O at 2.03 to 2.29 Å (of which 1 O is now 3.34 Å away), and one O atom has moved 1.2 Å away from the defect's site, and two O have formed a bond of 1.44 Å. At a charge of +2, with two unpaired electrons and 82% of the atoms' spin on three O, it has 6 O at 2.15 to 2.35 Å, where Zr had 7 O at 2.03 to 2.29 Å (of which 1 O is now 2.66 Å away), and lies 0.4 Å off the site, and one O atom has moved 1.6 Å off its site, and two O have formed a bond of 1.30 Å.", "The defect's own relaxation in DD-RSH-CAM gained 0.57 eV at +2, 0.50 eV at +1, 0.09 eV at 0, 0.57 eV at −1 and 0.02 eV at −2.", "The following capture's numbers are only for information, and aren't settled, since one of its two states isn't counted as stable. At a charge of 0 the defect can capture an electron from the conduction-band bottom, which frees 4.66 eV. Its luminescence isn't settled, since a carrier has a wide orbital, which in so small a cell gains too much by exchange with itself, so these numbers are only for information. The atoms then move, by 7.8 amu^½ Å in mass-weighted distance, and give 4.06 eV to phonons, so the emission peaks at 0.60 eV. Of that relaxation, 0.24 eV is the correction for the cell's size, mostly for the ions' polarisation beyond it. The motion and its forces are only those within the cell. By the forces that set off that motion, the phonons' mean energy is 54 meV, and so the Huang–Rhys factor is 75. That makes the band 1.11 eV wide at half its height in the cold, and 1.25 eV at 300 K. The two states' parabolas cross 0.02 eV up, which is the classical barrier to capture without light. Any error in DD-RSH-CAM's gap passes into these energies. This capture is at the level (0/−1), 2.06 eV above the valence-band top and 4.66 eV below the conduction-band bottom. That isn't among the levels above, since the state at a charge of −1 misses being stable by 0.18 eV where it comes nearest. In that state, with one unpaired electron and 80% of the atoms' spin on one O, it has 7 O at 2.13 to 2.46 Å, where Zr had 7 O at 2.03 to 2.29 Å.", "The search can miss holes that are trapped on separate anions, and the hybrid was given a further start for them only where its notes say so, on one choice of atoms. So a state with several holes may lie lower than any here, by some tenths of an eV or more, which would move or add levels on the valence band's side."]}, "run_times": ["HSE06 single point, with a search for lower states, in our DFT code, 2 runs (96 atoms): 774 to 2,117 s each on 8 vCPUs (AMD EPYC, Intel Xeon).", "HSE06 relaxation, with a search for lower states, in our DFT code, 7 runs (96 atoms): 505 to 4,712 s each on 8 vCPUs (AMD EPYC, Intel Xeon).", "HSE06 band edges of the host in our DFT code (12 atoms): 17 s on 16 vCPUs (AMD EPYC).", "HSE06 relaxation of the host's own cell in our DFT code (12 atoms): 60 s on 8 vCPUs (Intel Xeon).", "HSE06 band edges of the host in our DFT code (12 atoms): 54 s on 8 vCPUs (Intel Xeon).", "DD-RSH-CAM single point, with a search for lower states, in our DFT code, 2 runs (96 atoms): 1,185 to 1,252 s each on 8 vCPUs (AMD EPYC).", "DD-RSH-CAM relaxation, with a search for lower states, in our DFT code, 7 runs (96 atoms): 1,147 to 14,999 s each on 8 vCPUs (AMD EPYC, Intel Xeon).", "DD-RSH-CAM band edges of the host in our DFT code (12 atoms): 31 s on 16 vCPUs (AMD EPYC).", "DD-RSH-CAM relaxation of the host's own cell in our DFT code (12 atoms): 119 s on 8 vCPUs (AMD EPYC).", "DD-RSH-CAM band edges of the host in our DFT code (12 atoms): 67 s on 8 vCPUs (AMD EPYC).", "HSE06 single point of a reference in our DFT code, 2 runs (2 atoms): 36 to 41 s each on 8 vCPUs (AMD EPYC).", "r²SCAN single point, with a search for lower states, in our DFT code, 5 runs (96 atoms): 56 to 310 s each on 8 vCPUs (AMD EPYC, Intel Xeon).", "r²SCAN single point of a reference in our DFT code, 2 runs (2 atoms): 3 to 8 s each on 8 vCPUs (AMD EPYC).", "G₀W₀ of the host in our DFT code (12 atoms): 27 s on 16 vCPUs (AMD EPYC).", "G₀W₀ of a doped supercell in our DFT code, 2 runs (96 atoms): 194 to 200 s each on 16 vCPUs (Intel Xeon)."]}